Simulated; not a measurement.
{"formula": "TaAgAu2", "space_group": "P4/mmm", "property": "relaxed structure and formation energy", "method": {"name": "r²SCAN", "program": "our DFT code", "known_error": "On alloys and other crystals with few anions or none in our tests, it missed measured formation enthalpies by 0.05 eV per atom and volumes by 1.5% on average. Its competing phases and elements may have used any of our builds. Put on one zero, their energies agreed within 0.13 meV per atom in nine of ten, but about one magnetic run in fifty ended in another state."}, "notes": ["A learned potential took the relaxation's first steps, and DFT finished it. No distortion of lower symmetry was looked for, except any that an order of spins or orbitals brings, so the crystal may be unstable against one.", "The values with spin–orbit coupling rest on a further run, with no atom moved. All the others leave it out. In our tests on six compounds, our DFT code and VASP differed by 0.01 eV per atom on average in the coupling's effect on the formation energy.", "The hull is built from a list of measured and predicted phases of these elements, in the same method. Most of those were relaxed by a learned potential and then loosely by DFT, which in a few left the potential's cell as it was.", "In our tests the cohesive energies of 22 transition metals missed by 0.4 eV per atom on average, and a compound carries its elements' errors in proportion.", "The states at the Fermi level are averaged over about 0.1 eV.", "The formation energy is relative to bcc Ta, fcc Ag and fcc Au.", "Our list of phases has no other structure of this formula, so none was compared."], "values": {"formation_energy_eV_per_atom": -0.065, "energy_above_hull_meV_per_atom": 49, "cohesive_energy_eV_per_atom": 4.48, "band_gap_eV": 0.0, "states_at_fermi_level_per_eV_per_atom": 0.54, "unenhanced_sommerfeld_coefficient_mJ_per_K2_per_mol_of_atoms": 1.27, "density_g_per_cm3": 16.34, "volume_Å3_per_atom": 17.35, "magnetic_order": "none", "formation_energy_with_spin_orbit_eV_per_atom": -0.082, "band_gap_with_spin_orbit_eV": 0.0, "states_at_fermi_level_with_spin_orbit_per_eV_per_atom": 0.55, "dimensions_of_bonding": 3, "is_polar": false, "nearest_neighbours_Å": {"Ta–Au": 2.86, "Ag–Ag": 2.93}, "neighbours": {"Ta": "8 Au at 2.86 Å and 4 Ta at 2.93 Å [cuboctahedron]", "Ag": "4 Ag at 2.93 Å and 8 Au at 2.93 Å [cuboctahedron]", "Au": "4 Ta at 2.86 Å, 4 Au at 2.93 Å and 4 Ag at 2.93 Å [cuboctahedron]"}, "lowest_mixture_of_other_formulas": [{"formula": "Ag2Au3", "space_group": "P4/m", "share_of_atoms": 0.417, "formation_energy_eV_per_atom": -0.071, "structure_is_from": "OQMD"}, {"formula": "Ta3Au2", "space_group": "I4/mmm", "share_of_atoms": 0.417, "formation_energy_eV_per_atom": -0.172, "structure_is_by_analogy": true}, {"formula": "AgAu", "space_group": "P4/mmm", "share_of_atoms": 0.167, "formation_energy_eV_per_atom": -0.079, "structure_is_by_analogy": true}], "energy_above_that_mixture_meV_per_atom": 49}, "structure": {"cell": {"a": 2.926, "c": 8.108}, "sites": [["Ta", "1a", 0, 0, 0], ["Ag", "1b", 0, 0, 0.5], ["Au", "2h", 0.5, 0.5, 0.2439]], "relaxed_in": "r²SCAN", "before_relaxation": {"source": "a calculated one from the Alexandria database", "space_group": "P4/mmm", "cell": {"a": 2.959, "c": 8.155}, "sites": [["Ta", "1a", 0, 0, 0], ["Ag", "1b", 0, 0, 0.5], ["Au", "2h", 0.5, 0.5, 0.2415]]}}, "notes_on_the_results": {"notes": ["No lower state came from starting with parallel or opposed spins."]}, "run_times": {"relaxation_and_ground_state": ["The learned potential PET-MAD, first guess at the structure, which DFT may not use (4 atoms): 15 s on 4 vCPUs (AMD EPYC).", "Our DFT code, r²SCAN single point, 11 runs: from 6 s (4 atoms, 128 k-points, spin-polarised) to 18 s (8 atoms, 288 k-points, spin-polarised, light settings) on 4 vCPUs (AMD EPYC), summing to 1.9 min.", "Our DFT code, r²SCAN relaxation (4 atoms, 588 k-points, 6 steps): 12 s on 4 vCPUs (AMD EPYC).", "Our DFT code, r²SCAN relaxation (4 atoms, 3,072 k-points, 7 steps): 14 s on 16 vCPUs (AMD EPYC).", "Our DFT code, r²SCAN single point with band energies (4 atoms, 600 k-points, bands at 288 k-points): 9 s on 4 vCPUs (AMD EPYC).", "Our DFT code, r²SCAN single point with density of states (4 atoms, 2,000 k-points): 19 s on 4 vCPUs (AMD EPYC).", "Our DFT code, r²SCAN+SOC single point with density of states (4 atoms, 2,000 k-points): 15 s on 16 vCPUs (AMD EPYC).", "Together these used 19 vCPU-minutes."]}}